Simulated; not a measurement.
{"formula": "Cu2MgF6", "space_group": "Pnnm", "property": "altermagnetism and spin splitting", "method": {"name": "r²SCAN+U (U = 3 eV on Cu)", "program": "dft", "known_error": "Its classing of a given order agreed with a second analysis for all 137 antiferromagnets in our tests, so it is as sure as the calculated order and structure."}, "notes": ["In the calculated order, spins are opposed in all of the Cu–Cu pairs at 3.04 Å and in none at 3.77 Å. The real crystal's pattern can be another.", "The remaining notes are on the crystal's structure and ground state.", "In our tests on five chlorides and bromides, the gap in r²SCAN with a U was up to 1.5 eV too narrow. We have tested no fluoride, whose gap may be several eV too narrow.", "r²SCAN+U can choose the wrong magnetic order, or give one to a crystal that really has none."], "values": {"is_altermagnet": false, "largest_spin_moment_within_a_sphere_μB": 0.81, "best_other_order_less_best_altermagnet_meV_per_magnetic_atom": -5.0}, "structure": {"cell": {"a": 4.575, "b": 5.538, "c": 8.388}, "sites": [["Cu", "4e", 0, 0, 0.1809], ["Mg", "2c", 0, 0.5, 0], ["F", "4g", 0.1873, 0.1678, 0], ["F", "8h", 0.25, 0.1418, 0.3338]], "relaxed_in": "r²SCAN+U (U = 3 eV on Cu)", "starting_structure": "a calculated one from the Alexandria database"}, "ground_state": {"method": "r²SCAN+U", "program": "dft", "energy_above_hull_meV_per_atom": 46, "magnetic_order": "antiferromagnetic"}, "notes_on_the_results": {"notes": ["It isn't an altermagnet, since an inversion takes one spin's atoms to the other's, which makes the two spins' bands the same at every k-point. Of the orders that were searched, the best altermagnet lies 5 meV per Cu higher. That compares the best order of each sort on the structure and k-points of the search's rougher runs, and so leaves out what each gains by relaxing."]}}